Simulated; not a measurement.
{"formula": "Hg2Te2O7", "space_group": "C2/c", "property": "orbital make-up of the electronic states", "method": {"name": "r²SCAN, with Löwdin's projections of the states", "program": "our DFT code", "known_error": "In our tests on 61 crystals, our DFT code and VASP agreed within 0.05 eV on a centre and 1 point on a share nine times in ten, but another choice of orbitals often changes a share by 10 to 60% of itself, and typically moves a centre by 0.1 eV, or by 0.3 for an early metal's d and 0.7 for a metal's p."}, "notes": ["Our DFT code projects the states on free atoms' orbitals, made orthogonal by Löwdin's method, and our own script averages over energy, so counts and shares are approximate.", "A shell's centre is the mean energy of the middle 80% of its filled states, over all its element's atoms, and its marks are the means around their 10% and 90% points. Its count includes its share of the bonds, so a formally empty shell has one too.", "What a shell has below the lowest energy that is counted, as in the 2s bands of N, O and F, is left out, so its count can be short.", "Energies are from the valence-band top, and states are counted down to −12 eV, or −17 for Hg 5d and Te 5s. A shell may have gaps between its marks, so its centre is a mean and needn't be a level. Weight in a distant band can pull a mark far out, and the centre too.", "The shares of the highest filled and the lowest empty state are means over any states that are degenerate with them. Those within 0.3 eV can differ, since a flatter band nearby can outweigh that state.", "These states are calculated without spin–orbit coupling, which would split Hg 5d and Te 5p.", "The remaining notes are on the crystal's structure and ground state.", "The gap in r²SCAN is typically 20 to 30% too narrow, by our tests."], "caution": "Some of these results are doubtful; see the notes after them.", "values": {"filled_shells": {"Hg 5d": {"electrons_per_atom": 9.8, "centre_eV": -4.92, "lower_mark_eV": -6.2, "upper_mark_eV": -2.6}, "Te 5s": {"electrons_per_atom": 1.1, "centre_eV": -8.85, "lower_mark_eV": -11.2, "upper_mark_eV": -1.5}, "Te 5p": {"electrons_per_atom": 1.5, "centre_eV": -5.02, "lower_mark_eV": -7.7, "upper_mark_eV": -1.8}, "O 2p": {"electrons_per_atom": 5.1, "centre_eV": -2.79, "lower_mark_eV": -6.7, "upper_mark_eV": -0.6}}, "shares_within_0.3_eV_of_the_valence_band_top_percent": {"O 2p": 76, "Hg 5d": 13, "Te 5s": 4, "Te 5p": 3, "the rest": 4}, "shares_within_0.3_eV_of_the_conduction_band_bottom_percent": {"O 2p": 33, "Te 5s": 16, "Te 5p": 9, "Hg 5d": 2, "the rest": 40}, "shares_of_the_highest_filled_state_percent": {"O 2p": 82, "Hg 5d": 9, "Te 5p": 4, "Te 5s": 3, "the rest": 2}, "shares_of_the_lowest_empty_state_percent": {"O 2p": 35, "Te 5s": 17, "Te 5p": 8, "Hg 5d": 3, "the rest": 37}}, "structure": {"cell": {"a": 13.029, "b": 7.443, "c": 13.462, "beta": 112.71}, "sites": [["Hg", "4c", 0.25, 0.25, 0], ["Hg", "4d", 0.25, 0.25, 0.5], ["Hg", "4e", 0, 0.2017, 0.25], ["Hg", "4e", 0, 0.7255, 0.25], ["Te", "4a", 0, 0, 0], ["Te", "4b", 0, 0.5, 0], ["Te", "8f", 0.2269, 0.4943, 0.2556], ["O", "8f", 0.0393, 0.2512, 0.545], ["O", "8f", 0.0568, 0.4416, 0.1524], ["O", "8f", 0.0672, 0.0178, 0.397], ["O", "8f", 0.1437, 0.07, 0.1046], ["O", "8f", 0.147, 0.4754, 0.0017], ["O", "8f", 0.1682, 0.295, 0.7978], ["O", "8f", 0.1907, 0.3045, 0.3302]], "relaxed_in": "r²SCAN", "starting_structure": "a measured one from the Crystallography Open Database"}, "ground_state": {"method": "r²SCAN", "program": "our DFT code", "energy_above_hull_meV_per_atom": 6, "magnetic_order": "none"}, "notes_on_the_results": {"notes": ["The rest of the states lies in shells that aren't named, such as most elements' outer s, or in no orbital, as between the atoms. At the conduction-band bottom it is so large that the named shells are a poor description. Most metals' empty p shells aren't projected on, so their neighbours' counts and shares take in part of that weight."]}, "run_times": {"this_property": ["Our DFT code, r²SCAN single point with density of states (44 atoms, 4×4×4 k-mesh, 9×9×9 k-mesh for the density of states): 5.7 min on 16 vCPUs (AMD EPYC)."]}}